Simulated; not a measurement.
{"material": "amorphous SiO₂/largely crystalline HfO₂ with an oxide layer of 75% Mg and 25% Ga", "family": "dipole layers between amorphous silica and largely crystalline hafnia", "design": {"dopant": "Ga", "codopant": "Mg", "share": 75}, "added_cations_1e14_per_cm2": {"Ga": 1.81, "Mg": 5.44}, "method": "Learned potentials made this structure. NEP89 quenched the two films, and PET-MAD relaxed them, and then, with every mass set to 25 u, melted the middle of the stack at 5000 K, held it at 3200 K for 4.5 ps, cooled it to 1400 K in 9 ps and then to 100 K, and relaxed it. r²SCAN at 500 eV (PAW, Γ point, dipole correction) then relaxed it for up to 12 steps, towards 0.12 eV/Å. Atoms tagged 0 stayed where the potentials put them, and those tagged 2 moved as one body. The undoped stacks' and crystalline oxides' values were calculated beforehand in the DFT code, with the same PAW files. A threshold shift is the vacuum step of a blank, which is the same stack with a layer of HfO₂, less this stack's.", "check_against_measurements": "This method missed its check: for six elements, differences between mean shifts were 0.32 V off, where 0.25 was allowed and predicting no change gives 0.44. That supports a large change's direction, and not its size. The other quantities are unchecked. No measured shift was compared for Ga.", "limits": "There is no silicon channel, gate metal or fixed charge, and the layer was put at the interface by hand. The potentials have no explicit long-range electrostatics. PET-MAD's energies favour large dipoles more than r²SCAN's do, so it probably exaggerates differences between layers. The slab's free faces can set its gap. The melt's height is fixed by an assumed volume for each oxide, which the added thickness mostly repeats.", "note": "This is one small glass. Its step scatters from glass to glass by 0.6 to 1.2 V, depending on the layer, so only the mean of many is a prediction. A state's shares are as the DFT code divides it among the atoms, and another division would give other shares.", "zero_of_the_shifts": "The blank only adds HfO₂ to HfO₂, which should shift nothing, yet its vacuum step lies 0.26 ± 0.05 V from that of the stack with no layer, for an unknown cause. So the zero of these shifts is unsure by about that much, and those from the blank were mostly more negative than the measured ones. This layer's mean shift is negative from the blank and positive from the stack with no layer, so the calculation doesn't show which way it moves a threshold.", "threshold_shift_of_all_cells_V": {"mean": -0.257, "standard_error": 0.077, "cells": 128, "mean_from_the_stack_with_no_layer": 0.007}, "r2SCAN": {"vacuum_step_hafnia_less_silica_eV": -1.639, "slab_gap_eV": 4.347, "highest_filled_state_shares": {"O": 0.95, "Si": 0.01, "Hf": 0.02, "Mg": 0.01, "Ga": 0.01}, "lowest_empty_state_shares": {"O": 0.39, "Si": 0.0, "Hf": 0.6, "Mg": 0.0, "Ga": 0.0}, "threshold_shift_V": -0.223, "largest_force_left_eV_per_angstrom": 0.335, "dopants": {"Ga": {"effective_coordination_number": 4.3, "oxygen_bond_angstrom": 1.906, "share_of_its_oxygens_on_Si": 0.44, "share_of_its_oxygens_on_Hf": 0.56}, "Mg": {"effective_coordination_number": 4.35, "oxygen_bond_angstrom": 2.026, "share_of_its_oxygens_on_Si": 0.39, "share_of_its_oxygens_on_Hf": 0.74}}, "Si_O_Si_bridges": 42, "oxygens_on_one_Si": 12, "O_O_bonds": 0}, "structure_from_the_learned_potentials": {"cell_angstrom": [10.5, 10.5, 28.0], "elements": "O O O O Si O Si O O O O O Si O O Si Si Si O Si Si O O O Si O Si O O Si O O O Si O O O O O Si Si O O Si O O O O O Si Si O O O O O O Si Si O Si O O O Si Si O O Si O O Si O Hf Hf O O O O O O O O O O O O Hf O O Hf Hf O O O Hf Hf O O Hf O Hf Hf O Hf Hf Hf Hf O O Hf O Hf O O O O O O O O O O Hf O O O O Hf Hf Hf Hf O O O O Hf O Hf O O Hf O O Mg Mg Mg O O O O Ga Mg Mg O O Ga O Mg O O", "tags": "01001111001000010100011011110001001000001110110010001011111100011010110121211222221112211222122211121112112111222212111121112122211212222221211111111111111111111", "positions_angstrom": [[7.958, 3.794, 7.756], [6.215, 8.915, 10.224], [5.118, 6.359, 5.456], [9.864, 5.05, 6.205], [2.925, 9.66, 9.731], [0.842, 2.831, 9.892], [3.607, 3.987, 10.969], [6.256, 0.578, 12.147], [9.252, 0.925, 7.908], [0.346, 1.408, 5.775], [4.638, 2.772, 11.414], [6.62, 9.999, 7.77], [1.799, 3.466, 8.719], [5.679, 4.941, 7.545], [5.818, 0.955, 5.597], [10.231, 7.42, 12.448], [1.825, 1.175, 6.452], [6.96, 10.063, 11.117], [1.164, 7.209, 6.663], [4.845, 2.131, 6.148], [5.746, 4.946, 5.912], [6.609, 3.56, 9.816], [7.794, 0.496, 10.127], [1.703, 10.051, 6.458], [0.857, 1.38, 10.634], [4.835, 9.282, 13.174], [7.567, 7.321, 11.802], [6.84, 4.088, 12.487], [5.318, 7.782, 7.786], [0.31, 5.913, 7.237], [3.46, 8.271, 6.111], [2.429, 4.258, 12.012], [8.858, 8.914, 8.937], [5.643, 9.071, 8.719], [3.272, 8.667, 10.975], [2.117, 8.838, 8.536], [7.311, 4.863, 5.448], [4.976, 3.59, 5.396], [1.847, 2.175, 7.74], [2.095, 8.552, 6.938], [9.31, 7.471, 9.541], [10.188, 8.751, 13.465], [9.122, 1.221, 14.028], [9.296, 1.217, 6.278], [1.244, 1.947, 14.561], [3.185, 3.835, 9.416], [4.357, 10.012, 9.037], [9.771, 6.56, 8.262], [7.971, 6.884, 10.281], [6.4, 3.652, 8.229], [5.002, 7.804, 6.186], [8.697, 2.614, 5.702], [10.354, 7.675, 10.822], [8.28, 0.032, 5.729], [10.322, 0.264, 10.127], [9.678, 3.6, 14.152], [4.813, 5.101, 11.002], [9.04, 0.011, 9.198], [5.526, 0.188, 13.57], [8.768, 6.728, 12.747], [6.719, 10.214, 6.133], [3.318, 1.574, 5.874], [5.481, 2.404, 7.658], [0.431, 1.777, 12.151], [10.458, 2.171, 13.671], [8.514, 4.124, 6.26], [2.262, 0.54, 10.351], [6.064, 8.851, 5.508], [5.9, 3.849, 11.22], [7.803, 9.0, 12.084], [1.253, 4.799, 7.97], [3.476, 8.605, 12.588], [6.466, 2.177, 20.78], [9.049, 9.122, 18.392], [7.931, 2.175, 22.173], [7.836, 3.971, 18.347], [10.383, 3.877, 18.929], [1.213, 5.678, 20.784], [1.214, 9.182, 20.78], [1.216, 2.181, 20.79], [9.189, 9.191, 20.583], [3.977, 7.431, 22.539], [7.744, 9.201, 16.75], [2.241, 5.049, 17.924], [3.441, 7.126, 13.178], [6.783, 3.923, 22.602], [3.94, 9.192, 20.584], [1.1, 0.547, 17.241], [5.147, 9.191, 16.853], [3.976, 3.929, 22.55], [5.353, 7.426, 21.074], [7.936, 5.674, 22.172], [6.939, 6.771, 15.176], [1.538, 7.43, 22.592], [9.192, 2.178, 20.591], [5.347, 0.428, 21.072], [6.404, 7.515, 16.907], [7.84, 0.404, 18.612], [5.172, 2.133, 16.807], [0.097, 0.431, 21.075], [7.873, 7.176, 18.234], [6.172, 5.456, 13.892], [3.922, 9.151, 18.474], [6.789, 7.426, 22.598], [3.927, 5.838, 18.471], [6.539, 0.35, 17.024], [7.936, 9.179, 22.169], [3.932, 2.047, 18.433], [2.0, 10.092, 15.712], [10.32, 7.356, 18.939], [2.686, 5.678, 22.169], [6.463, 9.177, 20.784], [2.684, 2.179, 22.178], [9.223, 3.93, 22.546], [0.013, 9.256, 17.075], [1.532, 0.428, 22.602], [5.212, 0.451, 18.849], [5.316, 5.722, 17.033], [2.786, 7.608, 18.078], [4.835, 3.878, 18.89], [9.223, 0.427, 22.548], [10.334, 2.161, 16.942], [2.658, 0.237, 18.503], [9.097, 5.565, 18.499], [6.78, 0.428, 22.598], [10.352, 0.482, 18.954], [3.974, 0.431, 22.546], [1.535, 3.932, 22.604], [0.101, 7.431, 21.07], [8.959, 2.175, 18.43], [2.546, 5.426, 13.609], [0.1, 3.927, 21.078], [5.203, 7.518, 18.966], [9.19, 5.68, 20.586], [9.228, 7.432, 22.54], [3.943, 5.676, 20.586], [2.684, 9.182, 22.168], [3.94, 2.183, 20.592], [5.348, 3.924, 21.078], [7.845, 1.889, 16.604], [6.464, 5.674, 20.787], [1.048, 3.884, 16.919], [2.389, 2.359, 17.217], [6.676, 0.07, 14.708], [4.89, 2.896, 14.951], [1.009, 7.374, 17.321], [10.376, 5.628, 14.774], [1.169, 7.17, 15.392], [10.019, 5.393, 16.727], [2.262, 9.488, 13.215], [6.742, 3.78, 15.138], [1.23, 8.781, 14.652], [8.483, 9.852, 13.948], [6.235, 3.907, 17.243], [0.728, 6.289, 12.984], [1.588, 4.581, 15.124], [8.222, 2.671, 14.968], [4.422, 1.271, 14.028], [2.589, 0.688, 14.19], [4.368, 4.677, 14.235], [6.206, 6.828, 12.415]]}, "structure_after_r2SCAN": {"cell_angstrom": [10.5, 10.5, 28.0], "elements": "O O O O Si O Si O O O O O Si O O Si Si Si O Si Si O O O Si O Si O O Si O O O Si O O O O O Si Si O O Si O O O O O Si Si O O O O O O Si Si O Si O O O Si Si O O Si O O Si O Hf Hf O O O O O O O O O O O O Hf O O Hf Hf O O O Hf Hf O O Hf O Hf Hf O Hf Hf Hf Hf O O Hf O Hf O O O O O O O O O O Hf O O O O Hf Hf Hf Hf O O O O Hf O Hf O O Hf O O Mg Mg Mg O O O O Ga Mg Mg O O Ga O Mg O O", "tags": "01001111001000010100011011110001001000001110110010001011111100011010110121211222221112211222122211121112112111222212111121112122211212222221211111111111111111111", "positions_angstrom": [[7.958, 3.794, 7.756], [6.241, 8.852, 10.192], [5.118, 6.359, 5.456], [9.864, 5.05, 6.205], [2.944, 9.624, 9.716], [0.88, 2.788, 9.919], [3.603, 3.862, 10.97], [6.144, 0.397, 12.058], [9.252, 0.925, 7.908], [0.346, 1.408, 5.775], [4.603, 2.56, 11.276], [6.62, 9.999, 7.77], [1.799, 3.466, 8.719], [5.679, 4.941, 7.545], [5.818, 0.955, 5.597], [10.165, 7.115, 12.455], [1.825, 1.175, 6.452], [7.018, 9.928, 11.133], [1.164, 7.209, 6.663], [4.845, 2.131, 6.148], [5.746, 4.946, 5.912], [6.655, 3.431, 9.781], [7.873, 0.425, 10.214], [1.703, 10.051, 6.458], [0.933, 1.319, 10.625], [4.657, 9.095, 13.15], [7.506, 7.155, 11.726], [6.88, 3.778, 12.407], [5.318, 7.782, 7.786], [0.31, 5.913, 7.237], [3.46, 8.271, 6.111], [2.452, 4.105, 12.014], [8.858, 8.914, 8.937], [5.643, 9.071, 8.719], [3.277, 8.553, 10.87], [2.117, 8.838, 8.536], [7.311, 4.863, 5.448], [4.976, 3.59, 5.396], [1.847, 2.175, 7.74], [2.095, 8.552, 6.938], [9.284, 7.448, 9.538], [10.139, 8.265, 13.644], [8.907, 0.673, 13.721], [9.296, 1.217, 6.278], [0.901, 0.856, 14.646], [3.186, 3.857, 9.4], [4.357, 10.012, 9.037], [9.771, 6.56, 8.262], [7.916, 6.831, 10.178], [6.4, 3.652, 8.229], [5.002, 7.804, 6.186], [8.697, 2.614, 5.702], [10.299, 7.558, 10.855], [8.28, 0.032, 5.729], [10.395, 0.23, 10.071], [9.575, 2.964, 14.062], [4.881, 4.896, 11.087], [9.074, 0.002, 9.205], [5.388, 0.002, 13.44], [8.682, 6.436, 12.602], [6.719, 10.214, 6.133], [3.318, 1.574, 5.874], [5.481, 2.404, 7.658], [0.602, 1.551, 12.198], [10.328, 1.527, 13.632], [8.514, 4.124, 6.26], [2.329, 0.496, 10.36], [6.064, 8.851, 5.508], [5.899, 3.585, 11.168], [7.771, 8.805, 12.107], [1.253, 4.799, 7.97], [3.39, 8.322, 12.463], [6.595, 1.76, 20.414], [9.254, 8.716, 17.944], [8.06, 1.758, 21.806], [7.944, 3.584, 18.054], [10.504, 3.543, 18.594], [1.342, 5.261, 20.417], [1.343, 8.765, 20.414], [1.345, 1.764, 20.423], [9.318, 8.774, 20.216], [4.106, 7.014, 22.173], [7.91, 8.846, 16.249], [2.342, 4.753, 17.467], [3.47, 6.797, 12.846], [6.912, 3.506, 22.236], [4.069, 8.775, 20.217], [1.241, 0.177, 16.817], [5.28, 8.764, 16.559], [4.105, 3.512, 22.183], [5.482, 7.009, 20.707], [8.065, 5.257, 21.805], [7.107, 6.332, 14.958], [1.668, 7.013, 22.226], [9.321, 1.761, 20.224], [5.476, 0.011, 20.706], [6.516, 7.12, 16.647], [7.969, -0.085, 18.276], [5.231, 1.695, 16.539], [0.226, 0.014, 20.708], [8.015, 6.868, 17.932], [6.11, 5.165, 13.695], [3.93, 8.779, 18.083], [6.918, 7.008, 22.232], [4.06, 5.442, 18.14], [6.568, -0.042, 16.765], [8.065, 8.762, 21.802], [3.993, 1.631, 18.114], [2.483, 9.554, 15.686], [10.47, 6.966, 18.546], [2.815, 5.261, 21.802], [6.592, 8.76, 20.417], [2.813, 1.762, 21.811], [9.352, 3.512, 22.18], [0.155, 8.844, 16.469], [1.661, 0.011, 22.235], [5.299, 0.038, 18.527], [5.466, 5.322, 16.738], [2.867, 7.183, 17.896], [4.923, 3.477, 18.551], [9.352, 0.01, 22.181], [10.394, 1.789, 16.72], [2.731, -0.084, 18.237], [9.166, 5.185, 18.158], [6.909, 0.011, 22.232], [10.486, -0.034, 18.53], [4.103, 0.014, 22.179], [1.664, 3.515, 22.238], [0.23, 7.014, 20.704], [9.011, 1.743, 18.107], [2.486, 5.293, 13.665], [0.229, 3.51, 20.712], [5.308, 7.122, 18.6], [9.319, 5.263, 20.22], [9.357, 7.015, 22.173], [4.072, 5.258, 20.22], [2.814, 8.765, 21.801], [4.07, 1.766, 20.225], [5.477, 3.507, 20.711], [7.855, 1.524, 16.364], [6.593, 5.256, 20.421], [1.088, 3.473, 16.661], [2.496, 2.002, 16.826], [6.534, -0.098, 14.579], [4.693, 2.655, 14.827], [1.253, 6.554, 17.033], [10.156, 4.828, 14.363], [1.768, 6.672, 15.144], [10.134, 5.09, 16.393], [2.08, 9.039, 13.103], [6.63, 3.359, 14.901], [1.265, 8.372, 14.745], [8.404, 9.273, 14.194], [6.343, 3.466, 16.949], [0.576, 5.876, 12.903], [1.432, 3.923, 14.778], [7.959, 2.118, 14.606], [4.264, 1.088, 13.83], [2.597, 0.172, 14.031], [4.301, 4.485, 14.219], [6.159, 6.666, 12.351]]}, "run_times": ["melt and quench of 2 cells with the learned potential PET-MAD, 64 runs (161 atoms): 2,047 to 5,762 s each on 4 vCPUs (AMD EPYC, Intel Xeon).", "r²SCAN relaxation, 128 runs (161 atoms): 95 to 1,109 s each on 16 vCPUs (AMD EPYC, Intel Xeon).", "HSE06 single point, 4 runs (161 atoms): 437 to 727 s each on 16 vCPUs (AMD EPYC, Intel Xeon)."]}